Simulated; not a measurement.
{"formula": "Cs3SrHg2F9", "space_group": "P-3m1", "property": "spin–orbit splittings at the band edges", "method": {"name": "r²SCAN with spin–orbit coupling", "program": "dft", "known_error": "In our tests on 11 semiconductors with no atom heavier than tellurium, r²SCAN's split-off energies were typically 5% under the measured ones (in Carrier and Wei, arXiv:cond-mat/0403409), while its gaps are usually too narrow, and its spin splittings have had only one test against measurement (Sakano et al., arXiv:1205.3005)."}, "notes": ["The bands, and so the gap, were made self-consistent with spin–orbit coupling, with no atom moved.", "The crystal has an inversion, which with time reversal keeps every level twofold, so no band's spins are split.", "The remaining notes are on the crystal's structure and ground state.", "The gap of a halide in r²SCAN is typically 25 to 35% too narrow, by our tests.", "With spin–orbit coupling a gap in r²SCAN is usually too narrow, so it needn't be nearer the real one than the gap without."], "values": {"r²SCAN_gap_without_the_coupling_eV": 2.74, "r²SCAN_gap_with_the_coupling_eV": 2.63, "valence_top_at": "Γ", "conduction_bottom_at": "Γ", "valence_spin_splitting_meV": 0, "valence_spin_splitting_coefficient_α_eV_Å": 0, "conduction_spin_splitting_meV": 0, "conduction_spin_splitting_coefficient_α_eV_Å": 0}, "structure": {"cell": {"a": 6.561, "c": 8.061}, "sites": [["Cs", "1a", 0, 0, 0], ["Cs", "2d", "1/3", "2/3", 0.3225], ["Sr", "1b", 0, 0, 0.5], ["Hg", "2d", "1/3", "2/3", 0.836], ["F", "3e", 0.5, 0, 0], ["F", "6i", 0.1691, 0.8309, 0.6722]], "relaxed_in": "r²SCAN", "starting_structure": "a calculated one from the Alexandria database"}, "ground_state": {"method": "r²SCAN", "program": "dft", "energy_above_hull_meV_per_atom": 16, "magnetic_order": "none"}, "notes_on_the_results": {"notes": ["Without the coupling, neither edge is a threefold level that lies clear of the other bands, so no split-off energy is given."]}, "run_times": {"this_property": ["r²SCAN+SOC single point with band energies (15 atoms, 36 k-points, with a search for the band edges over many further k-points): 15 s on 16 vCPUs (Intel Xeon)."]}}